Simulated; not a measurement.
{"formula": "Mg2Rh4AlSi", "space_group": "P4/mmm", "property": "electric field gradients and quadrupole couplings", "method": {"name": "r²SCAN", "program": "dft", "known_error": "In our tests on 74 crystals, 83 quadrupole couplings of various elements lay typically 10% from the measured ones, and within 25% four times in five, though small ones can be far off."}, "notes": ["The gradients are for atoms at rest. Vzz is the tensor's principal value of largest size. A coupling is the size of eQVzz/h, for the isotope's tabulated quadrupole moment Q (Stone, IAEA, INDC(NDS)-0833, 2021). A site's number counts its element's sites in the structure's order."], "caution": "Some of these results are doubtful; see the notes after them.", "structure": {"cell": {"a": 4.233, "c": 6.002}, "sites": [["Mg", "1a", 0, 0, 0], ["Mg", "1d", 0.5, 0.5, 0.5], ["Rh", "4i", 0, 0.5, 0.2433], ["Al", "1b", 0, 0, 0.5], ["Si", "1c", 0.5, 0.5, 0]], "relaxed_in": "r²SCAN", "starting_structure": "a guess, made by putting other elements into a known structure and scaling its cell"}, "values": {"sites": {"Mg1": {"Vzz_1e21_V_per_m2": -0.52, "asymmetry": 0.0, "isotope": "25Mg", "quadrupole_coupling_size_MHz": 2.52, "highest_NQR_line_MHz": 0.757}, "Mg2": {"Vzz_1e21_V_per_m2": 0.55, "asymmetry": 0.0, "isotope": "25Mg", "quadrupole_coupling_size_MHz": 2.64, "highest_NQR_line_MHz": 0.793}, "Rh": {"Vzz_1e21_V_per_m2": -0.65, "asymmetry": 0.97}, "Al": {"Vzz_1e21_V_per_m2": -0.05, "asymmetry": 0.0, "Vzz_axis": "along c", "isotope": "27Al", "quadrupole_coupling_size_MHz": 0.189, "highest_NQR_line_MHz": 0.057}, "Si": {"Vzz_1e21_V_per_m2": 0.09, "asymmetry": 0.0}}}, "ground_state": {"method": "r²SCAN", "program": "dft", "energy_above_hull_meV_per_atom": 0, "magnetic_order": "none"}, "notes_on_the_results": {"notes": ["By Löwdin's projections, Al's p orbital along the axis of Vzz holds 0.84 electrons, and the two across it 0.84 each on average. These counts move charge from anions to cations, so they compare only between sites with like neighbours, and to about 0.03 electron. In our tests an imbalance of under 0.2 electron followed the gradient poorly.", "At Mg1, Mg2, Rh and Si, a coarser mesh of k-points may change the gradient by up to a quarter, or by 0.04 × 10²¹ V/m² where it is small.", "Where the asymmetry is near 1, Vzz's sign and axis say little."]}, "run_times": {"this_property": ["r²SCAN single point with electric field gradients (8 atoms, 3,528 k-points): 10 s on 16 vCPUs (AMD EPYC).", "r²SCAN single point with electric field gradients (8 atoms, 1,694 k-points): 19 s on 4 vCPUs (AMD EPYC).", "r²SCAN single point (8 atoms, 810 k-points): 14 s on 4 vCPUs (AMD EPYC).", "Together these used 4.9 vCPU-minutes."]}}